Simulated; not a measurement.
{"formula": "CsCr(PO4)2", "space_group": "C2/m", "property": "orbital make-up of the electronic states", "method": {"name": "r²SCAN+U (U = 1 eV on Cr), with Löwdin's projections of the states", "program": "our DFT code", "known_error": "In our tests on eleven compounds of Cr to Ni, VASP's U, which acts on other orbitals than our DFT code's, gave the d states 1 to 9 points more of the valence edge, in one made the lowest empty state another band's, and moved the d states' centre up by up to 0.4 eV and the anion's p down by up to 0.6 in the five where those were compared, while another choice of orbitals often changes a share by 10 to 60% of itself."}, "notes": ["Our DFT code projects the states on free atoms' orbitals, made orthogonal by Löwdin's method, and our own script averages over energy, so counts and shares are approximate.", "A shell's centre is the mean energy of the middle 80% of its filled states, over all its element's atoms, and its marks are the means around their 10% and 90% points. Its count includes its share of the bonds, so a formally empty shell has one too.", "What a shell has below the lowest energy that is counted, as in the 2s bands of N, O and F, is left out, so its count can be short.", "Energies are from the Fermi level, and states are counted down to −12 eV, or −17 for Cs 5p. A shell may have gaps between its marks, so its centre is a mean and needn't be a level. Weight in a distant band can pull a mark far out, and the centre too.", "The U lowers the filled states of the shell that it acts on and raises the empty ones, so these figures depend on its size.", "Densities of states are of both spins, and are converged to about 5%, except beside narrow peaks and in dips. Those at the Fermi level are averaged over about 0.1 eV, so beside a steep edge they take in its tail.", "The empty d shell of Cs isn't projected on, though those of Ca, Sr and Ba are. So the other atoms' figures take in part of that weight, and can read up to about a fifth higher than they would beside one of those three.", "The rest of the states lies in shells that aren't named, such as most elements' outer s, or in no orbital, as between the atoms. Most metals' empty p shells aren't projected on, so their neighbours' counts and shares take in part of that weight.", "These states are calculated without spin–orbit coupling, which would split Cs 5p.", "The remaining notes are on the crystal's structure and ground state.", "r²SCAN+U can choose the wrong magnetic order, or give one to a crystal that really has none."], "caution": "The crystal's structure or ground state is in some doubt; see the notes after the results.", "values": {"filled_shells": {"Cs 5p": {"electrons_per_atom": 6.0, "centre_eV": -5.42, "lower_mark_eV": -5.7, "upper_mark_eV": -4.2}, "Cr 3d": {"electrons_per_atom": 3.9, "centre_eV": -3.63, "lower_mark_eV": -7.2, "upper_mark_eV": -0.7}, "P 3p": {"electrons_per_atom": 1.0, "centre_eV": -5.07, "lower_mark_eV": -6.9, "upper_mark_eV": -1.9}, "O 2p": {"electrons_per_atom": 4.9, "centre_eV": -3.02, "lower_mark_eV": -6.8, "upper_mark_eV": -0.7}}, "states_at_the_fermi_level_per_eV_per_atom": 0.2, "mean_states_per_eV_per_atom_in_ranges_from_the_fermi_level": {"−1.5 to 0 eV": 0.64, "−0.3 to 0 eV": 0.35, "0 to 0.3 eV": 0.19, "0 to 1.5 eV": 0.11}, "shares_at_the_fermi_level_percent": {"O 2p": 81, "Cr 3d": 16, "P 3p": 1, "the rest": 2}, "states_at_the_fermi_level_per_eV_per_atom_of_its_element": {"Cr 3d": 0.38, "P 3p": 0.006, "O 2p": 0.24}}, "structure": {"cell": {"a": 8.085, "b": 5.123, "c": 8.772, "beta": 95.56}, "sites": [["Cs", "2a", 0, 0, 0], ["Cr", "2c", 0, 0, 0.5], ["P", "4i", 0.3714, 0, 0.6748], ["O", "4i", 0.2288, 0, 0.5432], ["O", "4i", 0.3197, 0, 0.8333], ["O", "8j", 0.0183, 0.2578, 0.3498]], "relaxed_in": "r²SCAN+U (U = 1 eV on Cr)", "starting_structure": "a calculated one from the Alexandria database"}, "ground_state": {"method": "r²SCAN+U", "program": "our DFT code", "energy_above_hull_meV_per_atom": 99, "magnetic_order": "ferromagnetic", "kind_of_order_is_decided_in_this_method": false}, "notes_on_the_results": {"notes": ["Within 1.5 eV of the Fermi level the density of states, per eV and atom and averaged over about 0.1 eV, is highest (1.04) at −0.80 eV. It stays above half of that from −1.28 to −0.33 eV. Within 1.5 eV of the Fermi level it is lowest (0.000) at the upper end of that range.", "The remaining notes are on the crystal's structure and ground state.", "The magnetic order is undecided, since the lowest states are too close to rank with confidence.", "The electrons with a U may settle in several states, and this is the lowest that a search found in this cell.", "The crystal comes out as a metal with its U, which suits insulators: a U favours moments, and an order of charges or orbitals that would open a gap can be missed."]}, "run_times": {"this_property": ["Our DFT code, r²SCAN+U single point with density of states (12 atoms, 256 k-points, 1,800-point k-mesh for the density of states, spin-polarised): 44 s on 16 vCPUs (AMD EPYC)."]}}